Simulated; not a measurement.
{"formula": "SrBi4Si3O13", "space_group": "P6_3", "property": "electric field gradients and quadrupole couplings", "method": {"name": "r²SCAN", "program": "dft", "known_error": "In our tests on 74 crystals, 83 quadrupole couplings of various elements lay typically 10% from the measured ones, and within 25% four times in five, though small ones can be far off."}, "notes": ["The gradients are for atoms at rest. Vzz is the tensor's principal value of largest size. A coupling is the size of eQVzz/h, for the isotope's tabulated quadrupole moment Q (Stone, IAEA, INDC(NDS)-0833, 2021, and for Bi arXiv:2503.19488). A site's number counts its element's sites in the structure's order. The gradients are calculated with harder PAW data than usual, which can change the gradients at elements other than Bi by about a tenth.", "Spin–orbit coupling is left out, which can move the gradients at and beside Bi. In our tests it moved some heavy elements' by next to nothing, and Bi's in Bi₂Se₃ by over half.", "The remaining notes are on the crystal's structure and ground state.", "With spin–orbit coupling a gap in r²SCAN is usually too narrow, so it needn't be nearer the real one than the gap without."], "caution": "Some of these results are doubtful; see the notes after them.", "values": {"sites": {"Sr": {"Vzz_1e21_V_per_m2": -6.51, "asymmetry": 0.0, "isotope": "87Sr", "quadrupole_coupling_size_MHz": 48.0, "highest_NQR_line_MHz": 8.0}, "Bi1": {"Vzz_1e21_V_per_m2": -25.3, "asymmetry": 0.0, "Vzz_axis": "along c", "isotope": "209Bi", "quadrupole_coupling_size_MHz": 258, "highest_NQR_line_MHz": 43.1}, "Bi2": {"Vzz_1e21_V_per_m2": 32.8, "asymmetry": 0.94, "Vzz_axis": "at 72° to its shortest bond (to O)", "isotope": "209Bi", "quadrupole_coupling_size_MHz": 335, "highest_NQR_line_MHz": 51.7}, "Si": {"Vzz_1e21_V_per_m2": 1.84, "asymmetry": 0.31}, "O1": {"Vzz_1e21_V_per_m2": -5.29, "asymmetry": 0.0, "isotope": "17O", "quadrupole_coupling_size_MHz": 3.28, "highest_NQR_line_MHz": 0.983}, "O2": {"Vzz_1e21_V_per_m2": 5.51, "asymmetry": 0.56, "isotope": "17O", "quadrupole_coupling_size_MHz": 3.41, "highest_NQR_line_MHz": 0.97}, "O3": {"Vzz_1e21_V_per_m2": 5.42, "asymmetry": 0.89, "isotope": "17O", "quadrupole_coupling_size_MHz": 3.35, "highest_NQR_line_MHz": 0.903}, "O4": {"Vzz_1e21_V_per_m2": -3.69, "asymmetry": 0.96, "isotope": "17O", "quadrupole_coupling_size_MHz": 2.28, "highest_NQR_line_MHz": 0.608}, "O5": {"Vzz_1e21_V_per_m2": 5.81, "asymmetry": 0.41, "isotope": "17O", "quadrupole_coupling_size_MHz": 3.6, "highest_NQR_line_MHz": 1.05}}}, "structure": {"cell": {"a": 9.671, "c": 7.227}, "sites": [["Sr", "2b", "1/3", "2/3", -0.0046], ["Bi", "2b", "1/3", "2/3", 0.4825], ["Bi", "6c", 0.0137, 0.2385, 0.7901], ["Si", "6c", 0.0231, 0.6214, 0.752], ["O", "2a", 0, 0, 0.3497], ["O", "6c", 0.0697, 0.7395, 0.5704], ["O", "6c", 0.0984, 0.7513, 0.9223], ["O", "6c", 0.1179, 0.5228, 0.7431], ["O", "6c", 0.1678, 0.4939, 0.2703]], "relaxed_in": "r²SCAN", "starting_structure": "a guess, made by putting other elements into another crystal's structure, and relaxing or resizing it with learned potentials"}, "ground_state": {"method": "r²SCAN", "program": "dft", "energy_above_hull_meV_per_atom": 7, "magnetic_order": "none"}, "notes_on_the_results": {"notes": ["By Löwdin's projections, Bi1's p orbital along the axis of Vzz holds 0.53 electrons, and the two across it 0.47 each on average; Bi2's p orbital along the axis of Vzz holds 0.45 electrons, and the two across it 0.54 each on average. These counts move charge from anions to cations, so they compare only between sites with like neighbours, and to about 0.03 electron. In our tests an imbalance of under 0.2 electron followed the gradient poorly.", "Where the asymmetry is near 1, Vzz's sign and axis say little.", "The remaining notes are on the crystal's structure and ground state.", "The ground state's band edges weren't searched for again with spin–orbit coupling, so its gap with that may be too wide.", "Without spin–orbit coupling, a wide gap in r²SCAN of an oxide of Bi is typically within about 10% of the measured edge of absorption."]}, "run_times": {"this_property": ["r²SCAN single point with electric field gradients (42 atoms, 80 k-points, 800 eV cutoff): 43 s on 16 vCPUs (AMD EPYC).", "r²SCAN single point (42 atoms, 80 k-points): 26 s on 16 vCPUs (AMD EPYC).", "Together these used 18 vCPU-minutes."]}}